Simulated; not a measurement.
{"formula": "PaUSbN2", "space_group": "I4mm", "property": "relaxed structure and formation energy", "method": {"name": "r²SCAN", "program": "dft", "known_error": "On compounds of Pa to Cm in our tests, with or without rVV10, it missed over 50 measured formation enthalpies by 0.07 to 0.08 eV per atom and 147 volumes by 2.2% on average. Its competing phases and elements may have used any of our builds. Put on one zero, their energies agreed within 0.13 meV per atom in nine of ten, but about one magnetic run in fifty ended in another state."}, "notes": ["A learned potential took the relaxation's first steps, and DFT finished it. No distortion of lower symmetry was looked for, except any that an order of spins or orbitals brings, so the crystal may be unstable against one.", "The values with spin–orbit coupling rest on a further run, with no atom moved and the spins started along c. All the others leave it out. With Pa to Cm we haven't tested the coupling's effect on the formation energy against measurement, and it can differ much between functionals and between programs.", "The hull is built from a list of measured and predicted phases of these elements, in the same method. Most of those were relaxed by a learned potential and then loosely by DFT, which in a few left the potential's cell as it was.", "In our tests the cohesive energies of Th to Cm missed by up to 1 eV per atom.", "Our list of phases has no other structure of this formula, so none was compared.", "Few compounds of Pa have been made, so a missing competing phase is likelier than usual.", "A partly filled 5f shell has several states in r²SCAN, and a calculation can end in one that is up to 0.1 eV per atom above the lowest, with another gap and another ranking of the magnetic orders. In our tests, r²SCAN's volumes for metals with moments on uranium ran from 4% too small to 7% too large. In our tests against measurement, r²SCAN bound U₂N₃ too strongly, by 0.12 to 0.15 eV per atom, though it had UN's formation energy right.", "The moments on uranium are the spins alone, without the orbital moment, which opposes the spin and is usually as large or larger. The real moments on uranium, and their order, may be quite different, and in many such metals they vanish.", "Protactinium and uranium have no stable isotopes, so this crystal is radioactive.", "r²SCAN can give a metal moments that are too large, or that the real one lacks, and can choose the wrong order."], "caution": "Some of these results are doubtful; see the notes after them.", "structure": {"cell": {"a": 3.923, "c": 12.513}, "sites": [["Pa", "2a", 0, 0, 0], ["U", "2a", 0, 0, 0.3151], ["Sb", "2a", 0, 0, 0.6582], ["N", "4b", 0, 0.5, 0.4124]], "relaxed_in": "r²SCAN", "before_relaxation": {"source": "a calculated one from the Alexandria database", "space_group": "I4mm", "cell": {"a": 3.905, "c": 12.407}, "sites": [["Pa", "2a", 0, 0, 0], ["U", "2a", 0, 0, 0.3131], ["Sb", "2a", 0, 0, 0.6573], ["N", "4b", 0, 0.5, 0.4069]]}}, "values": {"formation_energy_eV_per_atom": -1.616, "energy_above_hull_meV_per_atom": 0, "cohesive_energy_eV_per_atom": 6.41, "band_gap_eV": 0.0, "states_at_fermi_level_per_eV_per_atom": 0.12, "unenhanced_sommerfeld_coefficient_mJ_per_K2_per_mol_of_atoms": 0.29, "density_g_per_cm3": 10.67, "volume_Å3_per_atom": 19.25, "magnetic_order": "ferromagnetic", "kind_of_order_is_decided_in_this_method": false, "net_moment_μB_per_formula_unit": 2.0, "formation_energy_with_spin_orbit_eV_per_atom": -1.646, "band_gap_with_spin_orbit_eV": 0.0, "states_at_fermi_level_with_spin_orbit_per_eV_per_atom": 0.29, "dimensions_of_bonding": 3, "is_polar": true, "nearest_neighbours_Å": {"Pa–N": 2.25, "U–N": 2.31, "U–Sb": 3.4}, "neighbours": {"Pa": "4 N at 2.25 Å, 4 Sb at 3.41 Å and 4 U at 3.61 Å", "U": "4 N at 2.31 Å, 4 Sb at 3.40 Å and 4 Pa at 3.61 Å", "Sb": "4 U at 3.40 Å and 4 Pa at 3.41 Å", "N": "2 Pa at 2.25 Å and 2 U at 2.31 Å"}, "shortest_distances_of_other_pairs_Å": {"Pa–Pa": 3.92, "U–U": 3.92, "Sb–Sb": 3.92}, "lowest_mixture_of_other_formulas": [{"formula": "Pa4U2Sb3N6", "space_group": "C2/m", "share_of_atoms": 0.75, "formation_energy_eV_per_atom": -1.655, "structure_is_from": "our own calculations"}, {"formula": "U2SbN2", "space_group": "I4/mmm", "share_of_atoms": 0.25, "formation_energy_eV_per_atom": -1.488, "structure_is_from": "the Materials Project"}], "energy_above_that_mixture_meV_per_atom": -3}, "notes_on_the_results": {"notes": ["The states at the Fermi level are averaged over about 0.1 eV. Its bands overlap so little that this average may be what gives it most of them, so they and the Sommerfeld coefficient are only rough.", "Through its 4 N, Pa shares edges with 4 U, and corners with 4 Pa (Pa–N–Pa 122°). Through its 4 N, U shares edges with 4 Pa, and corners with 4 U (U–N–U 116°). That count leaves out Sb.", "The formation energy is relative to tetragonal Pa, α-U, rhombohedral Sb and N₂ molecules.", "The magnetic order is undecided, since an order that lay near or below parallel spins in rougher runs has no final run on this structure.", "A distortion to a lower symmetry strains the crystal by up to 0.3%, which is averaged out in the structure that is given.", "It has no gap, as the valence and conduction bands overlap, by at least 0.13 eV. DFT can miss strong correlation in the 5f bands of protactinium and uranium, so the real states at the Fermi level may be quite different.", "With spin–orbit coupling any gap is at most 0.01 eV.", "Its bands, in r²SCAN, touch or overlap only slightly, and that functional can close a real gap."]}, "run_times": {"relaxation_and_ground_state": ["The learned potential PET-OMat, first guess at the structure, which DFT may not use (5 atoms): 9 s on 4 vCPUs (AMD EPYC).", "r²SCAN single point, 11 runs (spin-polarised): from 22 s (5 atoms, 128 k-points, light settings) to 3.0 min (5 atoms, 972 k-points) on 4 vCPUs (Intel Xeon), summing to 13 min.", "r²SCAN relaxation (5 atoms, 400 k-points, spin-polarised, 8 steps): 4.2 min on 4 vCPUs (Intel Xeon).", "r²SCAN relaxation, 5 runs (spin-polarised): from 73 s (5 atoms, 392 k-points, 12 steps) to 31 min (20 atoms, 288 k-points, 5 steps) on 16 vCPUs, summing to 59 min.", "r²SCAN single point, 5 runs (light settings): from 11 s (5 atoms, 400 k-points) to 34 s (10 atoms, 64 k-points, spin-polarised) on 4 vCPUs (Intel Xeon), summing to 99 s.", "r²SCAN single point, 8 runs (spin-polarised): from 26 s (10 atoms, 288 k-points, light settings) to 3.0 min (20 atoms, 144 k-points, light settings) on 16 vCPUs, summing to 11 min.", "r²SCAN single point with band energies, 6 runs (5 atoms, 1,125 k-points, spin-polarised): from 52 s (bands at 15 k-points) to 84 s (bands at 1,110 k-points) on 16 vCPUs (Intel Xeon), summing to 6.6 min.", "r²SCAN single point with density of states (5 atoms, 243 k-points, 1,944-point k-mesh for the density of states, spin-polarised): 24 s on 16 vCPUs (Intel Xeon).", "r²SCAN+SOC single point with density of states (5 atoms, 243 k-points, 1,944-point k-mesh for the density of states): 15 min on 16 vCPUs (Intel Xeon).", "r²SCAN+SOC single point with band energies (5 atoms, 243 k-points, bands at 19 k-points): 40 s on 16 vCPUs (Intel Xeon).", "Together these used 26 vCPU-hours."]}}